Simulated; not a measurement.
{"formula": "Sc3Te2", "space_group": "Pnma", "property": "relaxed structure and formation energy", "method": {"name": "r²SCAN", "program": "dft", "known_error": "On compounds other than oxides and halides in our tests, it missed measured formation enthalpies by 0.06 eV per atom and volumes by 1.6% on average. Its competing phases and elements may have used any of our builds. Put on one zero, their energies agreed within 0.13 meV per atom in nine of ten, but about one magnetic run in fifty ended in another state."}, "notes": ["A learned potential took the relaxation's first steps, and DFT finished it. No distortion of lower symmetry was looked for, except any that an order of spins or orbitals brings, so the crystal may be unstable against one.", "The values with spin–orbit coupling rest on a further run, with no atom moved. All the others leave it out.", "The hull is built from a list of measured and predicted phases of these elements, in the same method. Most of those were relaxed by a learned potential and then loosely by DFT, which in a few left the potential's cell as it was.", "In our tests the cohesive energies of 22 transition metals missed by 0.4 eV per atom on average, and a compound carries its elements' errors in proportion.", "The states at the Fermi level are averaged over about 0.1 eV.", "A label such as Sc1 counts that element's sites, in the structure's order.", "The formation energy is relative to hcp Sc (ferromagnetic in r²SCAN, unlike the real metal; the moments lower that metal by about 40 meV per Sc atom) and trigonal Te.", "Our list of phases has no other structure of this formula, so none was compared."], "values": {"formation_energy_eV_per_atom": -1.089, "energy_above_hull_meV_per_atom": 2, "cohesive_energy_eV_per_atom": 4.41, "band_gap_eV": 0.0, "states_at_fermi_level_per_eV_per_atom": 0.42, "unenhanced_sommerfeld_coefficient_mJ_per_K2_per_mol_of_atoms": 1.0, "density_g_per_cm3": 5.43, "volume_Å3_per_atom": 23.87, "magnetic_order": "none", "formation_energy_with_spin_orbit_eV_per_atom": -1.08, "band_gap_with_spin_orbit_eV": 0.0, "states_at_fermi_level_with_spin_orbit_per_eV_per_atom": 0.42, "dimensions_of_bonding": 3, "is_polar": false, "nearest_neighbours_Å": {"Sc–Te": 2.88}, "neighbours": {"Sc1": "5 Te (2 at 2.92 and 3 at 2.95 Å) and 4 Sc (2 at 3.42 and 2 at 3.51 Å) [ScTe₅ square pyramid]", "Sc2": "5 Te (1 at 2.93, 3 at 2.98 and 1 at 3.36 Å) and 5 Sc (2 at 3.25 and 3 at 3.51 Å)", "Sc3": "5 Te (1 at 2.88, 2 at 2.89 and 2 at 2.91 Å) and 3 Sc (2 at 3.25 and 1 at 3.51 Å)", "Te1": "8 Sc (7 at 2.91 to 2.98 and 1 at 3.36 Å)", "Te2": "7 Sc at 2.88 to 2.98 Å"}, "lowest_mixture_of_other_formulas": [{"formula": "Sc2Te", "space_group": "Pnma", "share_of_atoms": 0.6, "formation_energy_eV_per_atom": -0.924, "structure_is_from": "the Materials Project"}, {"formula": "ScTe", "space_group": "P6_3/mmc", "share_of_atoms": 0.4, "formation_energy_eV_per_atom": -1.342, "structure_is_from": "the Materials Project"}], "energy_above_that_mixture_meV_per_atom": 2}, "structure": {"cell": {"a": 11.214, "b": 3.941, "c": 10.802}, "sites": [["Sc", "4c", 0.0391, 0.25, 0.123], ["Sc", "4c", 0.2079, 0.25, 0.7953], ["Sc", "4c", 0.3737, 0.25, 0.071], ["Te", "4c", 0.3047, 0.25, 0.5013], ["Te", "4c", 0.4674, 0.25, 0.8228]], "relaxed_in": "r²SCAN", "before_relaxation": {"source": "a calculated one from the Alexandria database", "space_group": "Pnma", "cell": {"a": 11.244, "b": 3.932, "c": 10.831}, "sites": [["Sc", "4c", 0.0393, 0.25, 0.122], ["Sc", "4c", 0.2063, 0.25, 0.794], ["Sc", "4c", 0.3752, 0.25, 0.071], ["Te", "4c", 0.3039, 0.25, 0.5005], ["Te", "4c", 0.4654, 0.25, 0.8218]]}}, "notes_on_the_results": {"notes": ["Through its 5 Te, Sc1 shares edges with 11 Sc, and corners with 11 Sc (Sc–Te–Sc 133 to 144°). Through its 5 Te, Sc2 shares a face with 1 Sc, edges with 7 Sc, and corners with 16 Sc (Sc–Te–Sc 83 to 149°). Through its 5 Te, Sc3 shares a face with 1 Sc, edges with 8 Sc, and corners with 13 Sc (Sc–Te–Sc 128 to 140°).", "The relaxed crystal is itself among the listed phases, one from Alexandria.", "No lower state came from starting with parallel or opposed spins."]}, "run_times": {"relaxation_and_ground_state": ["The learned potential PET-MAD, first guess at the structure, which DFT may not use (20 atoms): 11 s on 4 vCPUs (Intel Xeon).", "r²SCAN single point, 3 runs: from 3 s (20 atoms, 216 k-points) to 4 s (40 atoms, 54 k-points, spin-polarised, light settings) on one H100 GPU, summing to 10 s.", "r²SCAN single point, 8 runs (light settings): from 13 s (20 atoms, 84 k-points) to 3.5 min (40 atoms, 54 k-points, spin-polarised) on 4 vCPUs, summing to 11 min.", "r²SCAN single point (20 atoms, 108 k-points, light settings): 6 s on 16 vCPUs (AMD EPYC).", "r²SCAN relaxation (20 atoms, 90 k-points, 5 steps): 13 s on 16 vCPUs (AMD EPYC).", "r²SCAN single point with band energies (20 atoms, 96 k-points, bands at 120 k-points): 3 s on one H100 GPU.", "r²SCAN single point with density of states (20 atoms, 48 k-points, 384-point k-mesh for the density of states): 26 s on 16 vCPUs (Intel Xeon).", "r²SCAN+SOC single point with density of states (20 atoms, 48 k-points, 384-point k-mesh for the density of states): 71 s on 16 vCPUs (AMD EPYC).", "Together these used 74 vCPU-minutes and 14 s of an H100."]}}